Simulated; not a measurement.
{"series": "Core levels after adsorption of compounds of Ti on bare TiN(100)", "what_changes": "the ligands", "about": "These values are gathered from the members' own records, and the series may have further members that aren't given here. A pair of members is compared in the methods that have both. The methods disagree on it if two put it in opposite orders, each by more than any stated margin, and it's otherwise too close to tell if one is within that margin. Signs are counted likewise. A percentage is null where the mean size is within the margin. Agreement between methods doesn't show that they're right.", "quantities": [{"quantity": "Ti 2p3/2 binding energy from the Fermi level, in eV", "methods_and_checks": ["Plane-wave PAW DFT in VASP 6.6.1, as the difference of total energies with and without a core hole, corrected on a surface for the hole's periodic images. Each functional takes the same structure, which r²SCAN+rVV10 in our DFT code relaxed, mostly from a learned potential's proposal. Each element's binding energies are tied to one measured line, so the functionals' agreement on their size shows little, and it's their changes between members that test them. The runs have a frozen core, and on our test molecules r²SCAN's 2p shifts of Al, Si, P and S were on average 6 to 7% larger than all-electron PySCF's, by up to 0.6 eV, and some metals' were off by as large a share or more. A small shift whose initial- and final-state parts nearly cancel can be off by a larger one. A member with unlike atoms of an element gives the sort that its note names. Unless the quantity names an element, that atom can be of another element from one member to the next, as the one that binds comes first. Outside metals each face has its own zero, its vacuum level, so a change of binding energy between faces includes that of their potentials, and spectra wouldn't show it as it stands. Members can differ in their site and coverage, and their own records have the known errors."], "members": [{"member": "TiF4", "note": "2p3/2 of Ti in TiF4, bonded to 4 F, and to N of the surface; its own record has a doubt; its sort is unchecked against measurements. The runs have no spin, and for such a Ti cases with and without spin compare poorly.", "RPBE": 455.41, "PBEsol": 455.41}, {"member": "TiCl4", "note": "2p3/2 of Ti in TiCl4, bonded to 4 Cl, and to N of the surface; its own record has a doubt; its sort is unchecked against measurements. The runs have no spin, and for such a Ti cases with and without spin compare poorly.", "RPBE": 454.83}, {"member": "TiBr4", "note": "2p3/2 of Ti in TiBr4, bonded to 4 Br, and to N of the surface; its own record has a doubt; its sort is unchecked against measurements. The runs have no spin, and for such a Ti cases with and without spin compare poorly.", "RPBE": 454.71, "PBEsol": 454.72}]}, {"quantity": "shift of the named atom's line from the free molecule's, in eV", "methods_and_checks": ["Plane-wave PAW DFT in VASP 6.6.1, as the difference of total energies with and without a core hole, corrected on a surface for the hole's periodic images. Each functional takes the same structure, which r²SCAN+rVV10 in our DFT code relaxed, mostly from a learned potential's proposal. Each element's binding energies are tied to one measured line, so the functionals' agreement on their size shows little, and it's their changes between members that test them. The runs have a frozen core, and on our test molecules r²SCAN's 2p shifts of Al, Si, P and S were on average 6 to 7% larger than all-electron PySCF's, by up to 0.6 eV, and some metals' were off by as large a share or more. A small shift whose initial- and final-state parts nearly cancel can be off by a larger one. A member with unlike atoms of an element gives the sort that its note names. Unless the quantity names an element, that atom can be of another element from one member to the next, as the one that binds comes first. Outside metals each face has its own zero, its vacuum level, so a change of binding energy between faces includes that of their potentials, and spectra wouldn't show it as it stands. Members can differ in their site and coverage, and their own records have the known errors."], "members": [{"member": "TiF4", "note": "2p3/2 of Ti in TiF4, bonded to 4 F, and to N of the surface; counted from free TiF4's Ti bonded to 4 F; its own record has a doubt; its sort is unchecked against measurements. The runs have no spin, and for such a Ti cases with and without spin compare poorly.", "RPBE": -8.88, "PBEsol": -8.62}, {"member": "TiCl4", "note": "2p3/2 of Ti in TiCl4, bonded to 4 Cl, and to N of the surface; counted from free TiCl4's Ti bonded to 4 Cl; its own record has a doubt; its sort is unchecked against measurements. The runs have no spin, and for such a Ti cases with and without spin compare poorly.", "RPBE": -7.14, "PBEsol": -6.81}, {"member": "TiBr4", "note": "2p3/2 of Ti in TiBr4, bonded to 4 Br, and to N of the surface; counted from free TiBr4's Ti bonded to 4 Br; its own record has a doubt; its sort is unchecked against measurements. The runs have no spin, and for such a Ti cases with and without spin compare poorly.", "RPBE": -6.4, "PBEsol": -6.13}]}, {"quantity": "shift from the substrate's own line, of a surface atom that the species has changed, in eV", "methods_and_checks": ["Plane-wave PAW DFT in VASP 6.6.1, as the difference of total energies with and without a core hole, corrected on a surface for the hole's periodic images. Each functional takes the same structure, which r²SCAN+rVV10 in our DFT code relaxed, mostly from a learned potential's proposal. Each element's binding energies are tied to one measured line, so the functionals' agreement on their size shows little, and it's their changes between members that test them. The runs have a frozen core, and on our test molecules r²SCAN's 2p shifts of Al, Si, P and S were on average 6 to 7% larger than all-electron PySCF's, by up to 0.6 eV, and some metals' were off by as large a share or more. A small shift whose initial- and final-state parts nearly cancel can be off by a larger one. A member with unlike atoms of an element gives the sort that its note names. Unless the quantity names an element, that atom can be of another element from one member to the next, as the one that binds comes first. Outside metals each face has its own zero, its vacuum level, so a change of binding energy between faces includes that of their potentials, and spectra wouldn't show it as it stands. Members can differ in their site and coverage, and their own records have the known errors."], "members": [{"member": "TiF4", "note": "2p3/2 of surface Ti bonded to 5 N, and to F of the species; its sort is unchecked against measurements", "r²SCAN": 0.19, "RPBE": 0.16, "PBEsol": 0.16}, {"member": "TiCl4", "note": "2p3/2 of surface Ti bonded to 5 N, and to Cl of the species; its sort is unchecked against measurements", "r²SCAN": 0.16, "RPBE": 0.13, "PBEsol": 0.12}, {"member": "TiBr4", "note": "2p3/2 of surface Ti bonded to 5 N, and to Br of the species; its sort is unchecked against measurements", "r²SCAN": 0.13, "RPBE": 0.1, "PBEsol": 0.1}], "agreement": {"margin": 0.1, "all methods": {"on_each_member's_sign": {"agree": 2, "disagree": 0, "too_close_to_tell": 1}, "on_each_pair's_order": {"agree": 0, "disagree": 0, "too_close_to_tell": 3}}, "RPBE against r²SCAN": {"on_each_member's_sign": {"agree": 2, "disagree": 0, "too_close_to_tell": 1}, "on_each_pair's_order": {"agree": 0, "disagree": 0, "too_close_to_tell": 3}, "mean_difference": -0.03, "mean_absolute_difference_as_percent_of_the_mean_size": 18.8, "mean_absolute_difference_in_changes_between_members_as_percent_of_their_mean_size": null}, "PBEsol against r²SCAN": {"on_each_member's_sign": {"agree": 2, "disagree": 0, "too_close_to_tell": 1}, "on_each_pair's_order": {"agree": 0, "disagree": 0, "too_close_to_tell": 3}, "mean_difference": -0.0333, "mean_absolute_difference_as_percent_of_the_mean_size": 20.8, "mean_absolute_difference_in_changes_between_members_as_percent_of_their_mean_size": null}}}]}